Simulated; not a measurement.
{"step": "Ru(EtCp)* → Ru(cyclo[C(CHCH3)CHCHCHCH])* + H*", "abbreviations": {"EtCp": "ethylcyclopentadienyl, C7H9"}, "face": "RuAl(100)", "about": "Part of a network of reactions for the thermal atomic layer deposition of RuAl on itself. The slab was cut from the crystal at rev-vdW-DF2's lattice (a = 2.993 Å), and is 8.8 Å thick, with its lowest 57% of atoms held and Al outermost. In rev-vdW-DF2 it had the lowest surface energy of 8 endings of 5 low-index faces that aren't polar, each in its smallest cell, at chemical potentials midway between those of the film's equilibria with its two neighbouring solids. In rev-vdW-DF2's tests of this slab with Cl, CO and an adatom, a finer k-mesh than the energies' moved an energy of adsorption by up to 0.02 eV (0.9%), a wider cell (where the site was the same) by 0.02 eV (0.9%), and more held layers by 0.02 eV (1.2%), where the percentages are of those energies' mean size.", "method": "Plane-wave PAW DFT in our DFT code. rev-vdW-DF2 made the structures and vibrations, from starts that learned potentials proposed, and r²SCAN+rVV10, optB88-vdW and RPBE are single points on those structures. optB88-vdW is close kin to rev-vdW-DF2, so their agreement shows little, and RPBE has no dispersion, so it binds large fragments too weakly. A star marks what is adsorbed. Each fragment is alone in its cell on a clean face, where a film that grows is crowded and rough. Energies are electronic, with no zero-point energy unless they say so. The slab is Al48Ru36, with its lowest 48 atoms held, in a cell of 1.07 nm² by 27.5 Å, with a dipole correction. Its k-mesh is 2×2 shifted for structures and 3×3 for energies, which are extrapolated from a Gaussian smearing of 0.2 eV. Each energy had a search for lower electronic states. rev-vdW-DF2's also tested for a magnet, and the other methods have spin only where it found one. Wavenumbers are with the slab held still, so by the reduced mass the stretch of a bond to one of its atoms is too low, by up to about half where that atom is much the lighter. Reactants and products are each at their lowest found, and apart, from runs that aren't among those timed here. Atoms count as bonded within 1.22 times the sum of their covalent radii plus 0.1 Å, and hollows of different stacking aren't told apart.", "search": "The learned potential PET-MAD began 18 scans and 40 guesses with the bonds half made, and refined the lowest, which it also tried at 24 other places. Another learned potential climbed from 32 copies of the lowest tops. DFT tried 4 of the lowest paths, and a lower one may exist. Moves between sites and conformers are taken to be faster than the step. One calculator jumped between all these structures, which is the likely cause of any warning on its trajectory's energy.", "known_errors": ["Against 15 barriers of small molecules on Ru, Rh, Ir and NiAl, derived from measurements (three are those of functionals that match molecular beams, one of them RPBE), the mean absolute error was 0.41 eV (46% of the mean size) in rev-vdW-DF2, 0.50 (55%) in r²SCAN+rVV10, 0.35 (39%) in optB88-vdW and 0.16 (18%) in RPBE. On average rev-vdW-DF2 put the 7 from the gas 0.56 eV (77%) too low, the 5 splittings on the surface 0.29 eV (31%) too low and the 3 recombinations 0.28 eV (22%) too high. In rev-vdW-DF2, 29 differences between them of over 0.2 eV (0.87 on average) were 58% off, and 86% had the right sign. So rev-vdW-DF2 missed our pass mark (0.2 eV and 25%, with differences under 50% off and 85% right in sign). RPBE met it. Trends between faces are barely tested. No measured case had a halogen, a precursor or a large ligand, or was on Mo or a silicide.", "In all 26 whole reactions that were checked against tabulated enthalpies (of metal halides, carbonyls and RuO₄), all four methods put the way from the gaseous precursor to the film too far uphill, by a mean 1.6 to 1.9 eV a molecule (47% to 57% of the mean size). Their spread doesn't show this error, and how it's shared among the steps is unknown.", "A random 162 steps were searched again on PET-MAD alone, about three times as hard and from another seed. In rev-vdW-DF2 its top was over 0.1 eV lower (about 14% of a typical barrier) in 24, and that much higher in 11. Only 10 of the lower ones were converged saddles that lead to the products, and those were at most 0.5 eV lower.", "As a test of the program alone, VASP made r²SCAN+rVV10 single points on the same structures for 1099 steps of smaller fragments without spin. Its barriers differed from our DFT code's by a mean 0.004 eV (0.6% of their mean size), and by at most 0.03."], "outcome": "The top is a saddle that was converged on DFT's forces, with a negative curvature along its mode. DFT relaxations from its two sides gave the structures before and after it. Those could stop at 0.05 eV/Å, so either may be a shelf and no true minimum.", "top_above_the_reactants_eV": {"rev-vdW-DF2": 1.23, "r²SCAN+rVV10": 1.41, "optB88-vdW": 1.18, "RPBE": 1.3, "range": "0.23 eV, 18% of their mean size (0.23 eV without RPBE)"}, "reaction_energy_eV": {"rev-vdW-DF2": 0.64, "r²SCAN+rVV10": 0.91, "optB88-vdW": 0.56, "RPBE": 0.78, "range": "0.35 eV, 48% of their mean size (0.35 eV without RPBE)", "signs": "agree"}, "rates": {"about": "By transition-state theory, at kT/h over the highest in free energy of the top and the two sides, with no tunnelling, diffusion or count of equivalent paths. Where two fragments meet, a constant is per site, and is to be multiplied by both coverages. The adsorbate's atoms vibrate harmonically on a rigid slab, with imaginary modes and those under 50 cm⁻¹ raised to that, which understates the entropy of what is loosely bound.", "°C": [200, 300, 400], "forward": {"rev-vdW-DF2_zero_point_change_to_the_top_eV": -0.19, "rev-vdW-DF2_prefactor_over_the_top_at_300_°C_per_s": "3.4e+12", "log10_rate_constant_per_s": {"rev-vdW-DF2": [1.4, 3.4, 4.8], "r²SCAN+rVV10": [-0.5, 1.8, 3.5], "optB88-vdW": [1.9, 3.8, 5.2], "RPBE": [0.6, 2.8, 4.3], "range": [2.4, 2.0, 1.7], "range_without_RPBE": [2.4, 2.0, 1.7]}}, "backward": {"rev-vdW-DF2_zero_point_change_to_the_top_eV": -0.03, "rev-vdW-DF2_prefactor_over_the_top_at_300_°C_per_s": "2.4e+13", "log10_rate_constant_per_s": {"rev-vdW-DF2": [7.3, 8.4, 9.2], "r²SCAN+rVV10": [8.3, 9.2, 9.9], "optB88-vdW": [7.0, 8.1, 9.0], "RPBE": [8.1, 9.0, 9.7], "range": [1.3, 1.1, 0.9], "range_without_RPBE": [1.3, 1.1, 0.9]}}}, "in_rev-vdW-DF2": {"apart": {"Ru(EtCp)*": "Ru to 4 Al and 1 Ru", "Ru(cyclo[C(CHCH3)CHCHCHCH])*": "Ru to 4 Al and 1 Ru; C to 1 Al", "H*": "H to 1 Al"}, "along_the_path": {"before": {"eV_against_the_top_on_the_structures_mesh": -1.22, "parting_C6–H8_Å": 1.11, "bonded": "Ru to 4 Al and 1 Ru"}, "top": {"eV_against_the_top_on_the_structures_mesh": 0.0, "parting_C6–H8_Å": 1.89, "bonded": "Ru to 4 Al and 1 Ru; H to 1 Al"}, "after": {"eV_against_the_top_on_the_structures_mesh": -0.51, "parting_C6–H8_Å": 3.06, "bonded": "Ru to 4 Al and 1 Ru; C to 1 Al; H to 1 Al"}}, "at_the_top": {"bonds_to_the_slab_Å": {"Ru1–Al(s)": [2.48, 2.5, 2.53, 2.55], "Ru1–Ru(s)": [2.94], "H8–Al(s)": [1.7]}, "own_bonds_Å": {"C2–C6": 1.5, "Ru1–C9": 2.45, "C6–C9": 1.4, "Ru1–C10": 2.3, "C9–C10": 1.45, "Ru1–C12": 2.23, "C10–C12": 1.42, "Ru1–C14": 2.2, "C12–C14": 1.44, "Ru1–C16": 2.24, "C9–C16": 1.46, "C14–C16": 1.43}, "bader_charge_e": -2.29, "bader_charges_e": {"Ru1": -1.46, "C2": 0.04, "C6": -0.0, "C9": -0.04, "C10": -0.11, "C12": -0.1, "C14": -0.1, "C16": -0.12}, "work_function_eV": {"clean": 3.36, "with_it": 3.5}, "d_band_centre_of_the_bonded_atoms_when_clean_eV": -1.24, "largest_move_of_a_slab_atom_Å": 0.23, "wavenumbers_cm-1": "431i 48 63 82 128 145 149 158 174 207 291 313 360 448 451 557 576 616 647 754 771 781 797 831 863 881 963 998 1012 1033 1038 1071 1178 1237 1281 1306 1334 1355 1370 1394 1421 1429 1514 2897 2936 3012 3085 3117 3124 3137 3149", "structure_Å": "Ru1 0.00 0.00 1.55; C2 -3.92 -0.90 3.64; H3 -4.11 -0.14 2.86; H4 -3.96 -0.39 4.61; H5 -4.75 -1.62 3.60; C6 -2.61 -1.59 3.43; H7 -2.52 -2.63 3.71; H8 -3.20 -2.42 1.83; C9 -1.41 -0.86 3.36; C10 -0.06 -1.39 3.39; H11 0.18 -2.45 3.40; C12 0.86 -0.33 3.58; H13 1.93 -0.43 3.75; C14 0.13 0.91 3.55; H15 0.54 1.90 3.73; C16 -1.24 0.60 3.32; H17 -2.06 1.32 3.30; Ru(s) 0.07 0.11 -1.38; Al(s) 0.46 -1.95 0.10; Al(s) -0.33 2.10 0.14; Al(s) 2.04 0.53 0.16; Al(s) -1.98 -0.28 0.05; Al(s) -3.61 -2.76 0.22"}}, "run_times": ["a search for a fragment's poses with the learned potential PET-MAD (101 atoms): 737 s on 16 vCPUs (AMD EPYC).", "a search for a step's saddles with the learned potential PET-MAD (101 atoms): 1,810 s on 16 vCPUs (AMD EPYC).", "rev-vdW-DF2 search for a saddle and its ends in our DFT code, with the learned potential PET-MAD choosing the steps, 2 runs (101 atoms): 668 to 1,249 s each on 16 vCPUs (AMD EPYC).", "rev-vdW-DF2 relaxation of a slab in our DFT code (84 atoms): 28 s on 16 vCPUs (AMD EPYC).", "rev-vdW-DF2 single point on a slab in our DFT code, with a search for lower electronic states, 3 runs (84 to 101 atoms): 16 to 252 s each on 16 vCPUs (AMD EPYC).", "r²SCAN+rVV10 single point on a slab in our DFT code, with a search for lower electronic states, 2 runs (84 to 101 atoms): 105 to 220 s each on 16 vCPUs (AMD EPYC).", "optB88-vdW single point on a slab in our DFT code, with a search for lower electronic states, 2 runs (84 to 101 atoms): 30 to 72 s each on 16 vCPUs (AMD EPYC).", "RPBE single point on a slab in our DFT code, with a search for lower electronic states, 2 runs (84 to 101 atoms): 25 to 56 s each on 16 vCPUs (AMD EPYC).", "searches for saddles and their ends with a learned potential, and not DFT (101 atoms): 28 s on one shared H100.", "rev-vdW-DF2 force constants of an adsorbate by finite differences in our DFT code, 3 runs (101 atoms): 599 to 1,072 s each on 16 vCPUs (AMD EPYC)."]}